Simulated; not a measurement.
{"formula": "KSb2O4(PO4)", "space_group": "C2/c", "property": "electric field gradients and quadrupole couplings", "method": {"name": "r²SCAN", "program": "dft", "known_error": "In our tests on 74 crystals, 83 quadrupole couplings of various elements lay typically 10% from the measured ones, and within 25% four times in five, though small ones can be far off."}, "notes": ["The gradients are for atoms at rest. Vzz is the tensor's principal value of largest size. A coupling is the size of eQVzz/h, for the isotope's tabulated quadrupole moment Q (Stone, IAEA, INDC(NDS)-0833, 2021). A site's number counts its element's sites in the structure's order.", "Spin–orbit coupling is left out, which can move the gradients at and beside Sb. In our tests it moved some heavy elements' by next to nothing, and Bi's in Bi₂Se₃ by over half.", "The remaining notes are on the crystal's structure and ground state.", "The gap in r²SCAN is typically 20 to 30% too narrow, by our tests."], "caution": "Some of these results are doubtful; see the notes after them.", "values": {"sites": {"K": {"Vzz_1e21_V_per_m2": 2.52, "asymmetry": 0.7, "isotope": "39K", "quadrupole_coupling_size_MHz": 3.68, "highest_NQR_line_MHz": 1.98}, "Sb1": {"Vzz_1e21_V_per_m2": -12.1, "asymmetry": 0.27, "Vzz_axis": "at 17° to its shortest bond (to O)", "isotope": "121Sb", "quadrupole_coupling_size_MHz": 159, "highest_NQR_line_MHz": 47.0}, "Sb2": {"Vzz_1e21_V_per_m2": 18.1, "asymmetry": 0.26, "Vzz_axis": "towards a neighbouring O", "isotope": "121Sb", "quadrupole_coupling_size_MHz": 238, "highest_NQR_line_MHz": 70.4}, "P": {"Vzz_1e21_V_per_m2": 1.13, "asymmetry": 0.95}, "O1": {"Vzz_1e21_V_per_m2": 12.7, "asymmetry": 0.25, "isotope": "17O", "quadrupole_coupling_size_MHz": 7.88, "highest_NQR_line_MHz": 2.33}, "O2": {"Vzz_1e21_V_per_m2": 10.7, "asymmetry": 0.71, "isotope": "17O", "quadrupole_coupling_size_MHz": 6.63, "highest_NQR_line_MHz": 1.84}, "O3": {"Vzz_1e21_V_per_m2": 10.9, "asymmetry": 0.57, "isotope": "17O", "quadrupole_coupling_size_MHz": 6.75, "highest_NQR_line_MHz": 1.92}, "O4": {"Vzz_1e21_V_per_m2": 12.3, "asymmetry": 0.6, "isotope": "17O", "quadrupole_coupling_size_MHz": 7.61, "highest_NQR_line_MHz": 2.15}, "O5": {"Vzz_1e21_V_per_m2": 12.8, "asymmetry": 0.76, "isotope": "17O", "quadrupole_coupling_size_MHz": 7.91, "highest_NQR_line_MHz": 2.18}, "O6": {"Vzz_1e21_V_per_m2": -10.3, "asymmetry": 0.9, "isotope": "17O", "quadrupole_coupling_size_MHz": 6.38, "highest_NQR_line_MHz": 1.72}, "O7": {"Vzz_1e21_V_per_m2": 11.3, "asymmetry": 0.45, "isotope": "17O", "quadrupole_coupling_size_MHz": 6.99, "highest_NQR_line_MHz": 2.02}, "O8": {"Vzz_1e21_V_per_m2": 11.9, "asymmetry": 0.68, "isotope": "17O", "quadrupole_coupling_size_MHz": 7.36, "highest_NQR_line_MHz": 2.05}}}, "structure": {"cell": {"a": 12.338, "b": 7.111, "c": 15.078, "beta": 95.81}, "sites": [["K", "8f", 0.0282, 0.1209, 0.3843], ["Sb", "8f", 0.1768, 0.3686, 0.9369], ["Sb", "8f", 0.2483, 0.3729, 0.2533], ["P", "8f", 0.1011, 0.3871, 0.606], ["O", "8f", 0.0149, 0.3672, 0.9381], ["O", "8f", 0.1111, 0.4497, 0.1736], ["O", "8f", 0.1279, 0.1989, 0.6537], ["O", "8f", 0.1616, 0.1804, 0.8421], ["O", "8f", 0.1659, 0.4224, 0.3547], ["O", "8f", 0.1667, 0.1669, 0.0285], ["O", "8f", 0.1757, 0.4212, 0.5322], ["O", "8f", 0.1843, 0.1219, 0.2472]], "relaxed_in": "r²SCAN", "starting_structure": "a calculated one from the Materials Project"}, "ground_state": {"method": "r²SCAN", "program": "dft", "energy_above_hull_meV_per_atom": 0, "magnetic_order": "none"}, "notes_on_the_results": {"notes": ["By Löwdin's projections, Sb1's p orbital along the axis of Vzz holds 0.58 electrons, and the two across it 0.57 each on average; Sb2's p orbital along the axis of Vzz holds 0.57 electrons, and the two across it 0.58 each on average. These counts move charge from anions to cations, so they compare only between sites with like neighbours, and to about 0.03 electron. In our tests an imbalance of under 0.2 electron followed the gradient poorly.", "Where the asymmetry is near 1, Vzz's sign and axis say little."]}, "run_times": {"this_property": ["r²SCAN single point with electric field gradients (48 atoms, 72 k-points): 25 s on 16 vCPUs (AMD EPYC).", "r²SCAN single point (48 atoms, 72 k-points): 44 s on 16 vCPUs (AMD EPYC).", "Together these used 18 vCPU-minutes."]}}